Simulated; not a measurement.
{"formula": "Ca5Au2N4", "space_group": "P4/ncc", "property": "Mössbauer parameters", "of": {"nucleus": "197Au"}, "method": {"name": "r²SCAN", "program": "dft", "known_error": "Those of linear gold(I) were 11 to 38% too small, and those of square-planar gold(III) up to 1.9 mm/s off, most of all where the measured one is near zero."}, "notes": ["Spin–orbit coupling is left out, which can move the gradients at and beside Au. In our tests it moved some heavy elements' by next to nothing, and Bi's in Bi₂Se₃ by over half.", "The line was fitted to shifts from −1.47 to +2.45 mm/s, so one outside that range may be further off."], "structure": {"origin_choice": 2, "cell": {"a": 7.946, "c": 13.075}, "sites": [["Ca", "4c", 0.25, 0.25, 0.1325], ["Ca", "16g", 0.0767, 0.6338, 0.0855], ["Au", "8f", 0.092, 0.908, 0.25], ["N", "16g", 0.0505, 0.6382, 0.9045]], "relaxed_in": "r²SCAN", "starting_structure": "a calculated one from the Materials Project"}, "values": {"sites": {"Au": {"isomer_shift_mm_per_s": null, "quadrupole_splitting_mm_per_s": -7.29, "Vzz_1e21_V_per_m2": -68.7, "asymmetry": 0.05, "Vzz_axis": "towards a neighbouring N"}}}, "ground_state": {"method": "r²SCAN", "program": "dft", "energy_above_hull_meV_per_atom": 20, "magnetic_order": "none"}, "notes_on_the_results": {"notes": ["The parameters are for atoms at rest. Velocities are for the γ ray of 77.3 keV. The splitting has the sign of eQVzz, for the ground level's tabulated quadrupole moment Q of +547 mb (Stone, IAEA, INDC(NDS)-0833, 2021).", "At Au the isomer shift comes out as +4.95 mm/s.", "By Löwdin's projections in the DFT code, Au's d orbitals hold 9.48 electrons, and dxy + dx²−y² − (dxz + dyz)/2 − dz² is +0.34, with z along the axis of Vzz. These counts move charge from anions to cations, so they compare only between sites with like neighbours, and to about 0.03 electron. A positive imbalance makes Vzz more positive, but uneven p orbitals, which aren't counted, often outweigh it.", "The isomer shift is against a source in Pt, from the density at the nucleus by a straight line that is fitted to the measured shifts of 12 sites. It misses those by nearly a fifth of their range, so the shift isn't given as a value.", "The remaining notes are on the crystal's structure and ground state.", "At its size, the gap in r²SCAN is typically 20 to 40% too narrow, by our tests, and can be under half the real one."]}, "run_times": {"this_property": ["r²SCAN single point with electric field gradients (44 atoms, 75 k-points): 83 s on 4 vCPUs (Intel Xeon).", "r²SCAN single point (44 atoms, 75 k-points): 29 s on 16 vCPUs (Intel Xeon).", "Together these used 13 vCPU-minutes."]}}